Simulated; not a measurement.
{"formula": "RbCoCl3", "space_group": "P6_3/mmc", "property": "dielectric response", "method": {"name": "r²SCAN+U+rVV10 (U = 2.3 eV on Co) finite displacements for the vibrations and the Born charges, by forces and Berry phases, and HSE06 perturbation theory for the electronic permittivity, at 0 K, in its magnetic order and averaged over that order's domains", "program": "dft", "known_error": "In our tests of this method on magnetic insulators in which HSE06 gave a value, most of them with a U, the electronic permittivity was typically 5% from the measured one (12 crystals, whose mean errors reached 10%), and the static one typically 7% (15, many measured at room temperature, whose mean errors reached 21%)."}, "notes": ["Perturbation theory here doesn't take r²SCAN with spin, so the electronic permittivity is HSE06's, on the same structure.", "The indices and the reflectance, at normal incidence, hold well below the gap and above the vibrations, and the polarisability is by Clausius and Mossotti's relation. A single permittivity is a mean over directions, and the single index and the reflectance follow from the mean electronic permittivity. The principal indices are listed lowest first, and the birefringence is their spread.", "Tensors have x along a and y in the plane of a and b, and a Born tensor is that of the atom at its site's listed position, with a row for each direction of the field.", "The listed frequencies are harmonic, at Γ and transverse, with each degenerate set given once. Stability away from Γ wasn't calculated.", "The remaining notes are on the crystal's structure and ground state.", "In our tests on five chlorides and bromides, the gap in r²SCAN with a U was up to 1.5 eV too narrow.", "r²SCAN+U+rVV10 can choose the wrong magnetic order, or give one to a crystal that really has none."], "structure": {"cell": {"a": 6.951, "c": 5.897}, "sites": [["Rb", "2c", "1/3", "2/3", 0.25], ["Co", "2a", 0, 0, 0], ["Cl", "6h", 0.8378, 0.6756, 0.25]], "relaxed_in": "r²SCAN+U+rVV10 (U = 2.3 eV on Co)", "starting_structure": "a calculated one from the Materials Project"}, "values": {"static_permittivity": 7.62, "electronic_permittivity": 2.94, "ionic_permittivity": 4.68, "refractive_index": 1.72, "principal_refractive_indices": [1.691, 1.691, 1.764], "birefringence": 0.073, "reflectance_below_the_gap": 0.069, "electronic_polarisability_Å3_per_formula_unit": 11.6, "static_permittivity_tensor": [[6.17, 0, 0], [0, 6.17, 0], [0, 0, 10.5]], "electronic_permittivity_tensor": [[2.86, 0, 0], [0, 2.86, 0], [0, 0, 3.11]], "born_charges_e": [{"site": "Rb", "mean": 1.32, "tensor": [[1.36, 0, 0], [0, 1.36, 0], [0, 0, 1.24]]}, {"site": "Co", "mean": 1.95, "tensor": [[1.62, 0, 0], [0, 1.62, 0], [0, 0, 2.63]]}, {"site": "Cl", "mean": -1.09, "tensor": [[-0.66, 0, 0], [0, -1.32, 0], [0, 0, -1.29]]}], "infrared_active_frequencies_cm-1": [51, 74, 162, 167, 254], "permittivity_that_each_adds": [1.19, 1.63, 1.28, 0.11, 0.47], "other_optical_frequencies_cm-1": [49, 55, 62, 116, 123, 128, 132, 188, 192, 200, 229, 278, 288], "highest_polar_longitudinal_frequency_cm-1": 286}, "measured": ["The measured refractive index is 1.74, for light polarised along c (Swanson et al., NBS Monograph 25, Section 6, 1968).", "The measured refractive index is 1.668, for light polarised in the basal plane (Swanson et al., NBS Monograph 25, Section 6, 1968).", "An index that is measured with visible or near-infrared light lies above its long-wavelength limit, and the more so the nearer the light is to the gap.", "Measured: highest zone-centre phonon 272.6 cm⁻¹ (hexagonal perovskite, single crystal, 11 K, polarized Raman scattering)."], "ground_state": {"method": "r²SCAN+U+rVV10", "program": "dft", "energy_above_hull_meV_per_atom": 0, "magnetic_order": "antiferromagnetic"}, "notes_on_the_results": {"notes": ["Of the 4.68 that the ions add to the mean permittivity, 1.63 comes from the vibration at 74 cm⁻¹ (kinetic energy 65% Rb, 22% Cl and 13% Co), 1.28 from that at 162 cm⁻¹ (63% Co and 37% Cl) and 1.19 from that at 51 cm⁻¹ (66% Rb, 20% Cl and 14% Co). The polar vibrations' mean frequency, weighted by what each adds and taken over inverse squares, is 76 cm⁻¹.", "The lowest optical vibration's kinetic energy is 100% Rb, and the highest one's 64% Cl and 36% Co.", "The structure's symmetry forbids piezoelectricity.", "For comparison, the crystal was relaxed again and calculated wholly in PBEsol, with a U of 3.32 eV on Co, without dispersion forces. Its volume there is 0.4% larger. Its gap on the k-mesh is then 2.49 eV. That gives a mean electronic permittivity of 3.24 and a static one of 10.6, with the lowest vibration at 34 cm⁻¹. That relaxation, and any run in PBEsol with phonons or Berry phases, count in this record's times, but not in its values."]}, "run_times": {"this_property": ["r²SCAN+U+rVV10 finite-difference Γ-point phonons with their ground state (20 atoms, 36 k-points, spin-polarised): 6.0 min on 16 vCPUs (Intel Xeon).", "r²SCAN+U+rVV10 single point with Berry-phase polarisation, 13 runs (20 atoms, 75 k-points, spin-polarised): 9 to 94 s each on 16 vCPUs (AMD EPYC), summing to 12 min.", "HSE06 single point (20 atoms, 12 k-points, spin-polarised): 5.2 min on 16 vCPUs (AMD EPYC).", "HSE06 DFPT permittivity and Born charges with their ground state (20 atoms, 12 k-points, further k-points of its own for the field's response, spin-polarised): 2.9 min on 32 vCPUs (AMD EPYC).", "PBEsol+U single point, 4 runs (20 atoms, spin-polarised): from 13 s (12 k-points, light settings) to 29 s (24 k-points) on 4 vCPUs (AMD EPYC), summing to 80 s.", "PBEsol+U single point (20 atoms, 80 k-points, spin-polarised): 18 s on 16 vCPUs (AMD EPYC).", "PBEsol+U search for the lowest filling of the orbitals, 2 runs (20 atoms, 8 k-points, spin-polarised, light settings): 19 to 93 s each on 4 vCPUs (AMD EPYC).", "PBEsol+U relaxation (20 atoms, 24 k-points, spin-polarised, 5 steps): 13 s on 16 vCPUs (AMD EPYC).", "PBEsol+U single point with band energies, 2 runs (20 atoms, 80 k-points, spin-polarised): 16 s (bands at 17 k-points) and 26 s (bands at 59 k-points) on 16 vCPUs (AMD EPYC).", "PBEsol+U DFPT Γ-point phonons, permittivity and Born charges with their ground state (20 atoms, 36 k-points, 144-point k-mesh for the field's response in a reduced basis, spin-polarised): 20 min on 16 vCPUs (Intel Xeon).", "Together these used 14 vCPU-hours."]}}